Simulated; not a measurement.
{"material": "amorphous Si₉₃La₇ oxynitride with 63% N", "family": "silicate glasses and oxynitrides", "design": {"base": "Si", "second": "La", "second_percent": 7, "third": null, "third_percent": 0, "fourth": null, "fourth_percent": 0, "nitrogen": 63}, "nominal_atomic_percent": {"La": 2.81, "N": 37.74, "O": 22.17, "Si": 37.29}, "method": "One cell of this glass, which learned potentials quenched from the melt and DFT then relaxed. One cell's values scatter about the glass's. Springs kept the hot anions from pairing. So fast a quench leaves more disorder than a real glass has, and the composition may really crystallise or unmix. VASP then calculated the cells in r²SCAN+rVV10 at one k-point, without spin. A cell counts as relaxed if no force is over 0.15 eV/Å. A learned potential proposes how the ions follow a strain or a field, and directions in which it slides are pinned. That can leave one cell's modulus a fifth too high. The moduli are Voigt's averages, an upper bound. Neighbours are counted within 1.32 times the cation's usual distance to its three nearest anions, and their means are over the cations. The mean bond length averages each kind of bond's median. The formation energy is from the elements' crystals and molecules, whose runs had their own cutoff and k-meshes, with no correction. The electrons' responses are plain r²SCAN's. The spectrum is of independent electrons on a finer mesh, with the empty bands raised by HSE06's shift. Tauc's line is fitted where α is 30,000 to 200,000 per cm, and no gap is given where it ends well below the cells' lowest transitions. The index is at 633 nm, from ε∞ in a finite field, with that spectrum's dispersion.", "check_against_measurements": {"summary": "Against measurements on dense films and bulk glasses of oxides and oxynitrides, this method's mean error, and its root-mean-square error in a change, were: density 1% low and 5% (45 cases); Young's modulus 18% low and 21% (29 cases); index 1% high and 3% (34 cases); dielectric constant κ 3% low and 37% (76 cases); Tauc gap 13% low and 23% (31 cases, and 1 with no value). Over amorphous materials of all sorts, they were 1% high and 2% for 50 bond lengths, and 1% high and 13% for 53 coordination numbers. No formation energy or thermal conductivity was compared.", "properties": {"density": {"bar": "met", "least_change_taken_as_resolved": "12%"}, "Young's modulus": {"bar": "missed, with an error in a change of 21% (23% among films), against a bar of 11% and 64% for predicting no change", "least_change_taken_as_resolved": "26%"}, "refractive index": {"bar": "missed, with an error in a change of 4.1% among films, against a bar of 3.5% and 19% for predicting no change", "least_change_taken_as_resolved": "7%"}, "dielectric constant κ": {"bar": "missed, with an error in a change of 37% (45% among films), against a bar of 15% and 90% for predicting no change", "least_change_taken_as_resolved": "57%"}, "Tauc gap": {"bar": "missed, with an error in a change of 23%, against a bar of 9% and 39% for predicting no change", "least_change_taken_as_resolved": "26%"}, "mean bond length": {"bar": "missed, with an error in a change of 2.7% among films, against a bar of 2% and 22% for predicting no change", "least_change_taken_as_resolved": "4%"}, "mean coordination number": {"bar": "missed, with an error in a change of 13% (15% among films), against a bar of 10% and 69% for predicting no change", "least_change_taken_as_resolved": "17%"}}}, "atoms_in_the_cell": {"La": 2, "N": 38, "O": 22, "Si": 38}, "density_g_per_cm3": 3.052, "youngs_modulus_gpa": 167.796, "mean_coordination": 4.1, "mean_bond_length_angstrom": 1.781, "formation_energy_ev_per_atom": -1.689, "static_dielectric_constant": 7.962, "refractive_index": 1.875, "tauc_gap_ev": 5.042, "bulk_modulus_gpa": 111.09, "shear_modulus_gpa": 67.212, "electronic_dielectric_constant": 3.437, "hse06_gap_between_levels_at_gamma_ev": 4.404, "failures": [], "structure_from_the_learned_potential": {"cubic_cell_side_angstrom": 10.677, "positions_angstrom": {"La": [[4.398, 8.912, 10.427], [10.25, 1.019, 4.473]], "N": [[8.47, 7.513, 6.957], [3.8, 4.451, 7.788], [10.146, 8.779, 0.465], [7.6, 2.899, 4.571], [9.0, 3.269, 0.752], [8.876, 9.825, 8.506], [3.224, 0.464, 3.547], [7.049, 4.259, 2.468], [10.615, 7.572, 8.207], [7.783, 2.35, 9.158], [9.648, 7.429, 4.412], [0.995, 9.742, 3.862], [6.575, 3.681, 7.042], [9.719, 5.96, 1.158], [5.691, 6.908, 3.432], [6.899, 4.725, 10.09], [7.4, 0.763, 6.612], [5.327, 4.413, 4.588], [7.797, 5.607, 5.02], [3.717, 8.55, 4.668], [8.168, 7.088, 9.749], [8.016, 8.304, 1.636], [1.124, 4.105, 1.505], [3.577, 5.416, 2.372], [3.037, 7.165, 7.337], [10.063, 9.734, 6.017], [4.09, 2.019, 6.031], [5.221, 2.066, 3.167], [6.956, 8.639, 4.872], [8.948, 0.366, 0.315], [2.388, 9.484, 1.272], [6.239, 2.356, 0.601], [2.082, 3.063, 9.774], [2.218, 8.14, 9.775], [5.2, 6.821, 9.095], [9.013, 4.892, 8.133], [1.225, 7.528, 5.461], [6.289, 0.017, 9.541]], "O": [[10.598, 5.091, 5.858], [9.283, 2.797, 6.552], [5.562, 9.132, 2.488], [5.055, 2.269, 8.707], [3.454, 5.991, 4.979], [5.954, 7.039, 0.749], [0.877, 3.566, 7.734], [2.63, 10.42, 6.003], [9.039, 10.527, 2.968], [5.59, 6.202, 6.593], [5.478, 10.64, 4.86], [1.002, 5.729, 3.544], [1.366, 2.047, 5.42], [1.618, 5.676, 9.007], [3.694, 3.115, 1.167], [2.001, 1.244, 7.876], [10.296, 1.924, 9.333], [4.199, 0.626, 1.048], [9.691, 4.136, 3.208], [1.703, 1.478, 1.41], [6.339, 9.365, 7.29], [0.713, 10.352, 9.764]], "Si": [[4.48, 1.202, 4.44], [6.24, 1.665, 9.684], [6.544, 6.431, 9.994], [2.009, 5.168, 2.473], [10.105, 4.133, 7.033], [2.308, 4.311, 8.616], [4.857, 2.042, 1.499], [6.651, 10.042, 5.836], [7.605, 3.999, 8.692], [4.425, 6.213, 7.772], [4.778, 3.049, 7.313], [10.06, 4.431, 1.558], [2.766, 0.281, 1.876], [9.795, 10.036, 9.896], [6.456, 7.765, 2.108], [9.021, 1.953, 10.361], [8.933, 9.791, 1.589], [0.113, 8.73, 4.861], [9.627, 8.798, 7.314], [0.231, 6.318, 4.821], [1.073, 2.159, 8.775], [7.249, 10.379, 8.21], [7.692, 2.395, 6.224], [1.29, 9.104, 0.091], [9.068, 7.326, 0.591], [9.073, 6.658, 8.324], [2.137, 2.927, 0.792], [1.66, 7.255, 8.491], [2.46, 1.319, 6.309], [5.345, 8.494, 4.058], [8.146, 7.345, 5.277], [2.894, 7.351, 5.634], [2.561, 9.851, 4.456], [4.485, 5.711, 3.723], [6.18, 3.321, 3.635], [6.352, 5.046, 5.789], [7.29, 3.738, 0.844], [8.23, 4.415, 3.806]]}}, "structure_relaxed_by_dft": {"cubic_cell_side_angstrom": 10.664, "positions_angstrom": {"La": [[4.41, 8.904, 10.429], [10.187, 1.023, 4.515]], "N": [[8.47, 7.497, 6.946], [3.807, 4.451, 7.78], [10.139, 8.769, 0.474], [7.595, 2.905, 4.574], [8.992, 3.264, 0.746], [8.872, 9.82, 8.496], [3.219, 0.465, 3.531], [7.053, 4.248, 2.464], [10.613, 7.565, 8.202], [7.772, 2.342, 9.138], [9.633, 7.414, 4.395], [0.974, 9.75, 3.839], [6.569, 3.675, 7.033], [9.694, 5.954, 1.18], [5.678, 6.912, 3.438], [6.887, 4.718, 10.067], [7.396, 0.762, 6.593], [5.313, 4.403, 4.578], [7.787, 5.601, 5.018], [3.701, 8.55, 4.649], [8.16, 7.085, 9.743], [8.006, 8.299, 1.642], [1.125, 4.095, 1.503], [3.575, 5.418, 2.358], [3.028, 7.153, 7.323], [10.034, 9.707, 5.993], [4.083, 2.014, 6.017], [5.242, 2.041, 3.163], [6.95, 8.632, 4.861], [8.937, 0.366, 0.32], [2.391, 9.461, 1.279], [6.235, 2.354, 0.591], [2.092, 3.06, 9.762], [2.233, 8.144, 9.762], [5.191, 6.828, 9.097], [9.008, 4.887, 8.124], [1.224, 7.528, 5.434], [6.276, 0.007, 9.535]], "O": [[10.596, 5.077, 5.844], [9.274, 2.792, 6.553], [5.554, 9.125, 2.465], [5.038, 2.247, 8.687], [3.451, 5.989, 4.974], [5.972, 6.997, 0.764], [0.875, 3.572, 7.732], [2.608, 10.415, 5.985], [8.999, 10.531, 2.976], [5.593, 6.195, 6.592], [5.457, 10.602, 4.858], [1.001, 5.718, 3.537], [1.341, 2.057, 5.42], [1.629, 5.677, 9.025], [3.697, 3.102, 1.193], [1.995, 1.244, 7.865], [10.283, 1.917, 9.317], [4.195, 0.616, 1.04], [9.686, 4.122, 3.209], [1.692, 1.463, 1.373], [6.337, 9.346, 7.279], [0.72, 10.343, 9.758]], "Si": [[4.472, 1.196, 4.429], [6.229, 1.657, 9.666], [6.538, 6.42, 9.981], [2.009, 5.156, 2.475], [10.097, 4.131, 7.026], [2.319, 4.318, 8.619], [4.867, 2.025, 1.498], [6.651, 10.027, 5.826], [7.601, 3.991, 8.68], [4.423, 6.217, 7.768], [4.771, 3.044, 7.299], [10.047, 4.42, 1.557], [2.756, 0.279, 1.869], [9.785, 10.027, 9.89], [6.452, 7.748, 2.115], [9.004, 1.949, 10.345], [8.91, 9.788, 1.594], [0.106, 8.721, 4.828], [9.619, 8.789, 7.304], [0.231, 6.313, 4.813], [1.075, 2.158, 8.774], [7.242, 10.356, 8.208], [7.677, 2.399, 6.221], [1.295, 9.09, 0.096], [9.056, 7.32, 0.597], [9.069, 6.654, 8.321], [2.147, 2.92, 0.791], [1.669, 7.255, 8.489], [2.45, 1.327, 6.296], [5.331, 8.514, 4.052], [8.135, 7.337, 5.268], [2.891, 7.352, 5.622], [2.538, 9.847, 4.433], [4.476, 5.707, 3.718], [6.176, 3.312, 3.627], [6.34, 5.04, 5.774], [7.279, 3.739, 0.836], [8.226, 4.415, 3.803]]}}, "run_times": ["melt and quench on the learned potential PET-MAD-S 1.6 (with VASP's single points, to correct its pressure), 6 runs (97 to 102 atoms): 6,657 to 8,002 s each on 4 vCPUs (AMD EPYC).", "r²SCAN+rVV10 relaxation in VASP, 6 runs (97 to 102 atoms): 304 to 510 s each on 16 vCPUs (AMD EPYC, Intel Xeon).", "r²SCAN response to a field in VASP, 4 runs (97 to 102 atoms): 1,018 to 2,304 s each on 16 vCPUs (AMD EPYC).", "r²SCAN+rVV10 force constants in VASP, 4 runs (97 to 102 atoms): 470 to 666 s each on 16 vCPUs (AMD EPYC, Intel Xeon).", "r²SCAN+rVV10 elastic constants in VASP, 6 runs (97 to 102 atoms): 577 to 1,621 s each on 16 vCPUs (AMD EPYC, Intel Xeon).", "HSE06 levels in VASP, 4 runs (97 to 102 atoms): 163 to 215 s each on 16 vCPUs (AMD EPYC).", "r²SCAN optical spectrum in VASP, 4 runs (97 to 102 atoms): 380 to 627 s each on 16 vCPUs (AMD EPYC, Intel Xeon)."]}